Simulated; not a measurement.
{"formula": "Sr3Ge2O7", "space_group": "I4/mmm", "property": "lattice thermal conductivity", "of": {"temperature_K": 600}, "method": {"name": "the phonons' Boltzmann equation with three-phonon, four-phonon and isotope scattering, and wave-like tunnelling between branches, on forces from r²SCAN", "program": "The DFT code, phono3py 4.13 and FourPhonon 1.3, with our own scripts for the force constants", "known_error": "In our test of r²SCAN near 300 K on 7 crystals with such strongly damped phonons, it was typically a factor of 1.4 from the measured value, and mostly too low."}, "notes": ["The crystal is taken as perfectly ordered, and any mixing of its elements on one kind of site, as in a solid solution, would usually lower the conductivity, and greatly if their masses differ widely.", "The conductivity is a mean over directions, for the perfect lattice as it is at 0 K, whether or not that survives to this temperature.", "The force constants were fitted to the forces in 76 randomly displaced supercells, with Born charges found by perturbation theory with r²SCAN.", "The strongest bonds set the cubic forces' share, which says little of a loosely held atom.", "The carriers' medians are weighted by the heat that each mode carries, and that of the free path needn't be the product of the other two. These medians follow whichever modes still carry the heat, so more scattering can raise them.", "Branches are counted from the lowest at each wavevector.", "The phonons' mesh has 726 wavevectors, and a listed mode's share of the heat is that of all its equivalent wavevectors together. The modes nearest Γ also stand for the longer waves that the mesh misses, so their shares, and those of the lowest frequencies, depend on the mesh.", "Tunnelling between branches is in the conductivity, and is left out of the shares of the heat and of the medians.", "The grains' walls are taken to scatter every phonon. The values by axis within one grain have the bulk crystal's tunnelling.", "An element's sites are numbered in the order in which the structure lists them.", "Wavevectors q are in the reciprocal axes of the conventional cell.", "The remaining notes are on the crystal's structure and ground state.", "The gap in r²SCAN is typically 20 to 30% too narrow, by our tests."], "caution": "Some of these results are doubtful; see the notes after them.", "structure": {"cell": {"a": 3.823, "c": 19.938}, "sites": [["Sr", "2a", 0, 0, 0], ["Sr", "4e", 0, 0, 0.1838], ["Ge", "4e", 0, 0, 0.404], ["O", "2b", 0, 0, 0.5], ["O", "4e", 0, 0, 0.3094], ["O", "8g", 0, 0.5, 0.0947]], "relaxed_in": "r²SCAN", "starting_structure": "a calculated one from the Open Quantum Materials Database"}, "values": {"conductivity_W_per_m_K": 4.0, "conductivity_by_axis_W_per_m_K": {"a": 4.6, "b": 4.6, "c": 2.9}, "isotopically_pure_conductivity_W_per_m_K": 4.0, "conductivity_in_100_nm_grains_W_per_m_K": 3.3, "conductivity_by_axis_within_one_100_nm_grain_W_per_m_K": {"a": 3.9, "b": 3.9, "c": 2.1}, "frequency_below_which_heat_is_carried_in_100_nm_grains_cm-1": {"50%": 100, "90%": 380}, "percent_of_heat_by_the_lowest_three_branches_in_100_nm_grains": 55, "lattice_thermal_diffusivity_mm2_per_s": 1.2, "isochoric_heat_capacity_MJ_per_m3_K": 3.21, "heat_carriers": {"median_free_path_nm": 13, "median_speed_km_per_s": 3.6, "median_lifetime_ps": 3.7, "percent_of_heat_capacity_that_carries_half_the_heat": 0.76}, "frequency_below_which_heat_is_carried_cm-1": {"50%": 79, "90%": 348}, "percent_of_heat_by_frequency_cm-1": {"0 to 50": 26, "50 to 100": 35, "100 to 150": 12, "150 to 200": 6, "200 to 250": 6, "250 to 300": 2, "300 to 350": 3, "350 to 400": 3, "400 to 450": 1, "450 to 500": 1, "over 500": 4}, "percent_of_heat_by_branch": {"1": 21, "2": 24, "3": 20, "4": 2, "5": 2, "6": 1, "7 to 36": 29}, "modes_that_carry_the_most_heat": [{"branch": 3, "at": "q = (1/11, 0, 1/3)", "equivalent_wavevectors": 8, "frequency_cm-1": 64, "speed_km_per_s": 6.3, "lifetime_ps": 9.6, "percent_of_heat": 5.9}, {"branch": 1, "at": "q = (1/11, 0, 0)", "equivalent_wavevectors": 4, "frequency_cm-1": 31, "speed_km_per_s": 4.0, "lifetime_ps": 29, "percent_of_heat": 4.8}, {"branch": 2, "at": "q = (1/11, 0, 1/3)", "equivalent_wavevectors": 8, "frequency_cm-1": 42, "speed_km_per_s": 4.2, "lifetime_ps": 14, "percent_of_heat": 3.9}, {"branch": 3, "at": "q = (1/11, 0, 0)", "equivalent_wavevectors": 4, "frequency_cm-1": 51, "speed_km_per_s": 6.3, "lifetime_ps": 8.6, "percent_of_heat": 3.4}, {"branch": 2, "at": "q = (1/11, 0, 0)", "equivalent_wavevectors": 4, "frequency_cm-1": 36, "speed_km_per_s": 4.3, "lifetime_ps": 16, "percent_of_heat": 3.1}, {"branch": 3, "at": "q = (1/11, 1/11, 1/3)", "equivalent_wavevectors": 8, "frequency_cm-1": 84, "speed_km_per_s": 6.0, "lifetime_ps": 4.8, "percent_of_heat": 2.4}, {"branch": 2, "at": "q = (0, 0, 1/3)", "equivalent_wavevectors": 2, "frequency_cm-1": 22, "speed_km_per_s": 3.8, "lifetime_ps": 55, "percent_of_heat": 2.3}, {"branch": 1, "at": "q = (0, 0, 1/3)", "equivalent_wavevectors": 2, "frequency_cm-1": 22, "speed_km_per_s": 3.8, "lifetime_ps": 55, "percent_of_heat": 2.3}], "heat_capacity_weighted_anharmonic_linewidth_percent_of_frequency": 5.9, "cubic_forces_at_classical_thermal_displacements_percent_of_harmonic": 19, "four_phonon_percent_of_heat_carrying_phonons_scattering": 11, "tunnelling_percent_of_conductivity": 18}, "ground_state": {"method": "r²SCAN", "program": "dft", "energy_above_hull_meV_per_atom": 76, "magnetic_order": "none"}, "notes_on_the_results": {"notes": ["The conductivity would be 11% higher without four-phonon scattering, and 1% lower in the relaxation-time approximation.", "Our own correction for the longest sound waves, which phono3py's mesh samples poorly, gives 11% of the conductivity.", "Tunnelling isn't calculated again for the mean values without four-phonon scattering, with one isotope of each element and in grains, but is held at 0.72 W/(m K).", "By the fitted force constants, the lowest optical mode at Γ is 104 cm⁻¹, moving the atoms mostly perpendicular to c, with 67% of its kinetic energy on Sr (67% on Sr2), 22% on Ge and 11% on O; and the lowest mode of the waves that double the cell, at the zone-boundary point q = (0, 0, 1), is 51 cm⁻¹, moving the atoms mostly perpendicular to c, with 48% of its kinetic energy on Sr (25% on Sr1 and 22% on Sr2), 31% on Ge and 21% on O (13% on O3).", "At 600 K its phonons are strongly damped. Heat then also shifts their frequencies, which is left out, and can change the value by a third or more.", "A separate calculation of its harmonic spectrum, by frozen waves, found no imaginary mode at its own wavevectors."]}, "run_times": {"this_property": ["Drawing of randomly displaced supercells: 1 s on 4 vCPUs (Intel Xeon).", "r²SCAN single point, 44 runs: from 16 s (36 atoms, 12 k-points) to 24 s (60 atoms, 4 k-points) on 4 vCPUs (AMD EPYC), summing to 15 min.", "r²SCAN single point, 36 runs: from 9 s (48 atoms, 12 k-points) to 16 s (60 atoms, 8 k-points) on 16 vCPUs (AMD EPYC), summing to 6.9 min.", "r²SCAN DFPT permittivity and Born charges with their ground state (12 atoms, 100 k-points, further k-points of its own for the field's response): 18 s on 4 vCPUs (AMD EPYC 9R45).", "phono3py and FourPhonon, phonon Boltzmann transport with three-phonon scattering and randomly sampled four-phonon processes, after a fit of force constants to given forces (12 atoms, 726 three-phonon q-points): 3.6 min on 16 vCPUs (Intel Xeon).", "Together these used 3.8 vCPU-hours."]}}